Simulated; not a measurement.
{"formula": "Eu2OI2", "space_group": "Ibam", "property": "Bader charges", "method": {"name": "r²SCAN+rVV10, with Bader's analysis of the density", "program": "our DFT code", "known_error": "In our tests on over 100 crystals, our DFT code's and VASP's mean charges of an element differed by 0.01 e in the median, and by about 0.3 e at most, in perchlorates, where our DFT code's match a calculation with all the electrons."}, "notes": ["A Bader charge is not an oxidation state: in a salt it's usually smaller, and in an alloy it also counts how the atoms share the space.", "Our own script averages the atoms' charges, and gives any maximum of the density on a bond between two like atoms of a non-metal or metalloid to those atoms.", "Electrons between the atoms, as in an electride, count as an atom's unless the density has a maximum there.", "The values leave out spin–orbit coupling.", "The remaining notes are on the crystal's structure and ground state.", "r²SCAN can make the volume of a compound of divalent Eu 5% too small."], "caution": "The crystal's structure or ground state is in some doubt; see the notes after the results.", "values": {"mean_charges_e": {"Eu": 1.5, "O": -1.42, "I": -0.79}, "mean_basin_volumes_Å3": {"Eu": 21.3, "O": 15.1, "I": 45.3}}, "structure": {"cell": {"a": 7.29, "b": 12.786, "c": 6.369}, "sites": [["Eu", "8j", 0.1755, 0.0909, 0], ["O", "4a", 0, 0, 0.25], ["I", "8j", 0.1512, 0.3502, 0]], "relaxed_in": "r²SCAN+rVV10", "starting_structure": "a calculated one from the Materials Project"}, "ground_state": {"method": "r²SCAN+rVV10", "program": "our DFT code", "energy_above_hull_meV_per_atom": 1, "magnetic_order": "ferromagnetic", "kind_of_order_is_decided_in_this_method": false}, "notes_on_the_results": {"notes": ["The remaining notes are on the crystal's structure and ground state.", "The magnetic order is undecided, since the lowest states are too close to rank with confidence.", "r²SCAN puts europium's filled 4f states too high, which often closes a gap, and then makes its magnetic order unreliable. In that functional the crystal's electrons nearly fill whole bands, so the real one may well be a semiconductor.", "Spin–orbit coupling takes the ground state's density of states at the Fermi level from 0.13 to 1.13 per eV per atom. So large a change may come from a sharp peak, and is then unreliable.", "r²SCAN+rVV10 can choose the wrong magnetic order in a metal."]}, "run_times": {"this_property": ["Our DFT code, r²SCAN+rVV10 single point with Bader charges (10 atoms, 300 k-points, spin-polarised): 53 s on 16 vCPUs (AMD EPYC)."]}}